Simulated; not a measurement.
{"formula": "LaRu2Si2N", "space_group": "I4/mmm", "property": "band gap", "method": {"name": "HSE06, without phonons or spin–orbit coupling", "program": "dft", "known_error": "In our tests HSE06 closed several narrow gaps, of up to 0.3 eV, and an optical one of 0.75 eV. A zero can also be false where the real crystal has a lower symmetry."}, "notes": ["The calculation keeps the crystal's symmetry, so it could miss a gap that needs orbitals or charges to order, or atoms to pair."], "structure": {"cell": {"a": 4.103, "c": 11.423}, "sites": [["La", "2a", 0, 0, 0], ["Ru", "4d", 0, 0.5, 0.25], ["Si", "4e", 0, 0, 0.3481], ["N", "2b", 0, 0, 0.5]], "relaxed_in": "r²SCAN", "starting_structure": "a calculated one, made by putting other elements into a structure from the Materials Project or the Crystallography Open Database and relaxing it with the learned potential PET-OMat"}, "values": {"band_gap_eV": 0.0}, "ground_state": {"method": "r²SCAN", "program": "dft", "energy_above_hull_meV_per_atom": 5, "band_gap_eV": 0.0, "magnetic_order": "none"}, "run_times": {"this_property": ["HSE06 single point with band energies (6 atoms, 147 k-points, bands at 5 k-points): 29 s on 16 vCPUs (AMD EPYC).", "HSE06 single point (6 atoms, 147 k-points): 17 s on 16 vCPUs (AMD EPYC).", "Together these used 12 vCPU-minutes."]}}